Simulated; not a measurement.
{"series": "Knocking Mo, kicked with one shared ligand, off bare Mo(100), along the normal, after a modification (2 in the cell, or 2.5 per nm²)", "what_changes": "the modifier, and with it the site", "about": "These values are gathered from the members' own records, and the series may have further members that aren't given here. A pair of members is compared in the methods that have both. The methods disagree on it if two put it in opposite orders, each by more than any stated margin, and it's otherwise too close to tell if one is within that margin. Signs are counted likewise. A percentage is null where the mean size is within the margin. Agreement between methods doesn't show that they're right.", "quantities": [{"quantity": "the least kick that takes it off, in eV", "methods_and_checks": ["Molecular dynamics in r²SCAN in VASP, on few k-points, with each threshold found to within 3%. Where surfaces are compared, each has one site, chosen for its few bonds to the host, and beside a foreign atom if any is. It needn't be the easiest site. A group's atoms all get the same velocity, and the threshold for a recoil of just one of them could be quite different. A sample was searched again in other functionals. Three thresholds in r²SCAN were checked against electron-beam damage. A threshold's largest part is the energy to free an atom, which was checked by 24 elements' cohesive energies, without zero-point or spin–orbit terms. In r²SCAN those are a mean of 0.36 eV (6%) off, and the differences between elements 0.51 eV (25%), of which 94% have the right sign. The three thresholds meet the marks that were set beforehand, but those differences miss theirs, of 20%, so a comparison between elemental solids is rough."], "members": [{"member": "added Cl: MoCl from atom 32, with 10 bonds to Mo", "r²SCAN": 7.78}, {"member": "added F: MoF from atom 51, with 10 bonds to Mo", "r²SCAN": 7.7}, {"member": "added N: MoN from atom 50, with 14 bonds to Mo and N", "note": "Mo leaves. Its own record lists doubts.", "r²SCAN": 7.74}]}, {"quantity": "the frozen removal energy, in eV", "methods_and_checks": ["In VASP, on few k-points. The energy to take the kicked atoms far away with every atom frozen, theirs and the slab's, as single points on the r²SCAN structure. The slab and the free atoms are each neutral, and each the lowest that a few starting spins led to. The other methods start from r²SCAN's electronic states, and only rVV10 has long-range dispersion. Nothing relaxes, so it's more than a desorption energy. It can't be measured."], "members": [{"member": "added Cl: MoCl from atom 32, with 10 bonds to Mo", "r²SCAN": 7.5, "r²SCAN+rVV10": 8.0, "PBEsol": 8.9, "RPBE": 6.87}, {"member": "added F: MoF from atom 51, with 10 bonds to Mo", "r²SCAN": 7.42, "r²SCAN+rVV10": 7.84, "PBEsol": 8.76, "RPBE": 6.78}, {"member": "added N: MoN from atom 50, with 14 bonds to Mo and N", "note": "Its own record lists doubts.", "r²SCAN": 11.84, "r²SCAN+rVV10": 12.34, "PBEsol": 13.61, "RPBE": 10.94}], "agreement": {"margin": 0.1, "all methods": {"on_each_member's_sign": {"agree": 3, "disagree": 0}, "on_each_pair's_order": {"agree": 2, "disagree": 0, "too_close_to_tell": 1}}, "r²SCAN+rVV10 against r²SCAN": {"on_each_member's_sign": {"agree": 3, "disagree": 0}, "on_each_pair's_order": {"agree": 2, "disagree": 0, "too_close_to_tell": 1}, "mean_difference": 0.473, "mean_absolute_difference_as_percent_of_the_mean_size": 5.3, "mean_absolute_difference_in_changes_between_members_as_percent_of_their_mean_size": 1.8}, "PBEsol against r²SCAN": {"on_each_member's_sign": {"agree": 3, "disagree": 0}, "on_each_pair's_order": {"agree": 2, "disagree": 0, "too_close_to_tell": 1}, "mean_difference": 1.5, "mean_absolute_difference_as_percent_of_the_mean_size": 16.9, "mean_absolute_difference_in_changes_between_members_as_percent_of_their_mean_size": 9.7}, "RPBE against r²SCAN": {"on_each_member's_sign": {"agree": 3, "disagree": 0}, "on_each_pair's_order": {"agree": 2, "disagree": 0, "too_close_to_tell": 1}, "mean_difference": -0.723, "mean_absolute_difference_as_percent_of_the_mean_size": 8.1, "mean_absolute_difference_in_changes_between_members_as_percent_of_their_mean_size": 6.1}}}]}